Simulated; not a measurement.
{"material": "amorphous Si oxynitride with 59% N", "nominal_atomic_percent": {"N": 35.81, "O": 24.89, "Si": 39.3}, "how_its_cells_were_made": "The learned potential PET-MAD-S 1.6 cooled 6 melts of about 100 atoms (starting temperature 3600 to 4300 K) at 80 to 95 K/ps, with its pressure corrected to DFT's, to 45% of their starting temperature, and then to 300 K in a few ps. VASP, in r²SCAN+rVV10 without spin, then relaxed each glass's atoms and volume at 0 K. Springs kept the hot anions from pairing. So fast a quench leaves more disorder than a real glass has, and the composition may really crystallise or unmix.", "cell": "Number 2 of 6. One cell's values scatter about the glass's.", "atoms_in_the_cell": {"N": 36, "O": 26, "Si": 40}, "structure": {"method": "A learned potential's quench, last relaxed in r²SCAN+rVV10 by our DFT code.", "cubic_cell_side_angstrom": 10.574, "positions_angstrom": {"N": [[1.08, 10.23, 1.52], [2.52, 9.12, 7.8], [6.13, 6.22, 5.1], [8.68, 3.5, 1.54], [4.84, 3.14, 9.9], [2.06, 7.7, 5.23], [6.08, 4.25, 1.16], [10.2, 8.8, 7.1], [4.24, 9.49, 2.54], [4.6, 8.85, 5.49], [1.79, 2.13, 2.89], [7.84, 9.61, 8.9], [2.03, 7.64, 2.7], [0.11, 9.49, 9.43], [8.22, 5.54, 3.22], [8.72, 7.14, 5.54], [2.48, 10.32, 4.44], [7.53, 3.69, 9.3], [9.81, 3.27, 9.4], [9.1, 0.99, 2.9], [4.46, 3.2, 2.96], [9.37, 5.69, 8.14], [5.26, 0.77, 3.92], [6.82, 10.11, 1.8], [3.09, 3.87, 1.08], [10.47, 9.17, 4.17], [5.3, 3.33, 5.53], [0.14, 1.21, 5.26], [8.26, 1.28, 0.03], [4.08, 6.93, 6.94], [1.14, 2.02, 7.82], [1.36, 4.48, 9.39], [9.04, 9.37, 1.27], [6.82, 7.52, 7.41], [7.14, 3.01, 3.5], [9.11, 0.85, 7.84]], "O": [[6.11, 5.89, 9.8], [2.77, 2.35, 5.27], [5.9, 8.34, 10.12], [2.54, 4.97, 3.72], [6.28, 1.21, 8.62], [0.15, 7.67, 0.64], [7.3, 7.18, 1.21], [3.27, 8.81, 10.53], [8.56, 10.02, 5.32], [3.79, 0.56, 9.54], [9.35, 3.17, 6.81], [4.11, 2.0, 7.5], [5.43, 4.85, 7.54], [7.67, 4.89, 6.67], [5.03, 9.36, 8.19], [0.27, 6.0, 4.35], [1.16, 7.0, 8.52], [5.03, 1.43, 1.22], [2.25, 6.29, 0.58], [3.67, 5.58, 9.29], [7.46, 8.15, 3.5], [9.93, 3.57, 3.81], [4.64, 7.05, 1.38], [1.2, 2.06, 0.13], [3.04, 4.4, 6.88], [0.2, 5.45, 1.97]], "Si": [[9.5, 8.66, 5.54], [6.46, 8.69, 8.64], [0.95, 8.61, 8.22], [3.66, 9.59, 9.08], [1.38, 1.25, 1.48], [4.22, 10.01, 4.26], [1.86, 6.37, 4.15], [7.66, 8.6, 1.93], [9.67, 0.17, 4.33], [0.83, 2.77, 9.24], [7.77, 0.77, 8.98], [4.77, 1.74, 8.94], [0.36, 5.66, 8.75], [8.8, 3.96, 8.14], [8.29, 0.32, 1.44], [2.86, 3.61, 2.78], [6.13, 4.71, 6.06], [5.35, 0.22, 2.24], [1.06, 6.74, 1.51], [6.12, 4.27, 9.98], [5.56, 2.5, 4.03], [8.21, 6.47, 7.03], [3.75, 3.02, 6.35], [3.95, 5.47, 7.73], [3.58, 8.3, 1.52], [1.55, 8.91, 4.02], [5.52, 7.48, 6.17], [8.79, 2.64, 3.07], [2.68, 4.93, 10.4], [7.31, 4.29, 2.29], [5.93, 6.99, 0.38], [1.73, 1.35, 4.52], [7.6, 6.73, 4.27], [9.42, 9.81, 8.27], [0.01, 9.3, 0.57], [3.19, 8.27, 6.41], [8.6, 2.97, 10.51], [10.31, 1.81, 6.96], [4.71, 3.1, 1.18], [9.9, 5.12, 3.33]]}}, "density": {"method": "The volume that VASP's r²SCAN+rVV10 gave after the learned potential's quench.", "known_error": "It was 4% from the measured density (root mean square) in 45 oxide glasses and dense films.", "g_per_cm3": 2.87}, "thermal_conductivity": {"method": "Calculated by the harmonic theory of Allen and Feldman, in r²SCAN+rVV10 without spin, by our plane-wave PAW DFT code. That relaxed the cell's atoms again at its volume, to 0.003 eV/Å, and found its force constants by perturbation theory, at 500 eV and Γ. They were interpolated to 4×4×4 wavevectors, with the long-ranged forces of the Born charges. A mode's diffusivity sums its couplings to the others by the heat flux, and we gave that sum's delta function a Gaussian's standard deviation of 1.7 meV, which is four spacings of the lower half of the modes. The modes have Bose–Einstein statistics, and the structure is frozen at every temperature. Anharmonicity, the long free paths of sound waves, any electrons' heat and a film's interfaces are left out.", "known_error": "It usually reads low, and it failed its check on films. For about 55 bulk oxide glasses at room temperature, it gave a median 0.8 of the measured value, and 0.65 to 1.1 for eight in ten. About a quarter of those were measured as diffusivities, which we multiplied by our own heat capacities. For 19 oxide and nitride films the median was 0.8 too, but that range was 0.5 to 1.6, and it predicted the changes between one laboratory's films no better than assuming none. In–Zn and In–Ga–Zn oxides read 0.45 to 0.75, and no oxide of Hf or Zr could be checked. Other temperatures are nearly unchecked, and the cold values can be much lower still, as Si₃N₄'s was at 100 K.", "cautions": ["Some of these results are doubtful; see the notes after them."], "at_300_k_w_per_m_k": 1.27, "along_x_y_and_z_at_300_k_w_per_m_k": [1.2, 1.42, 1.19], "by_temperature_w_per_m_k": {"100 K": 0.481, "150 K": 0.764, "200 K": 0.981, "250 K": 1.15, "300 K": 1.27, "400 K": 1.44, "500 K": 1.55, "600 K": 1.62}, "notes_on_the_results": {"cautions": ["In this cell, halving or doubling the Gaussian changes the value at 100 K by 14%."]}}, "dielectric_response": {"method": "Perturbation theory in r²SCAN+rVV10 by our DFT code, on a shifted 2×2×2 mesh, with the ions' part from the harmonic modes at Γ. One soft mode can dominate that part in a cell.", "known_error": "These weren't themselves checked against measurements. In 356 oxide cells both constants were a median 2% above those of a method in VASP, whose static constant erred by about 25% against measured oxides. That one was 1.6 to 1.8 times too high for five of nine films with much La or Zr, and only 0.4 to 0.6 of the four highest measured constants, those of Nb₂O₅, SrTa₂O₆, LaLuO₃ and a bismuth borate.", "electronic_dielectric_constant": 3.39, "static_dielectric_constant": 6.86, "mean_born_charges_e": {"N": -2.27, "O": -1.89, "Si": 3.28}}, "run_times": ["r²SCAN+rVV10 relaxation, perturbation theory with a field and Allen–Feldman sums in our DFT code (102 atoms): 343 s on 16 vCPUs (AMD EPYC)."]}